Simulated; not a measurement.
{"formula": "MgCd4S5", "space_group": "R3m", "property": "point defect", "of": {"defect": "Cd on S's site", "site": ["S", "3a", 0, 0, 0.1497]}, "method": {"name": "HSE06 supercell at one k-point, with the atoms held where r²SCAN+rVV10 left them after a search in PBEsol, and corrected for its size", "program": "VASP 6.6.1, with our DFT code for the band gap and the permittivities, and pydefect 0.10.1 for the correction", "known_error": "This sort of defect wasn't checked systematically, but donors' levels deeper than 0.1 eV were 0.3 eV from measured ones on average, and anion vacancies' 0.5 eV."}, "notes": ["Only the nearest neighbours are listed, so longer bonds may be left out.", "The remaining notes are on the crystal's structure and ground state.", "The gap in r²SCAN+rVV10 is typically 20 to 30% too narrow, by our tests."], "caution": "Some of these results are doubtful; see the notes after them.", "values": {"host_band_gap_eV": 2.39, "stable_charges": null, "transition_levels": [{"charges": "+2/0", "above_valence_band_eV": null, "below_conduction_band_eV": null}]}, "structure": {"cell": {"a": 4.108, "c": 50.325}, "sites": [["Mg", "3a", 0, 0, 0], ["Cd", "3a", 0, 0, 0.2], ["Cd", "3a", 0, 0, 0.398], ["Cd", "3a", 0, 0, 0.6008], ["Cd", "3a", 0, 0, 0.7991], ["S", "3a", 0, 0, 0.1497], ["S", "3a", 0, 0, 0.3476], ["S", "3a", 0, 0, 0.5506], ["S", "3a", 0, 0, 0.7488], ["S", "3a", 0, 0, 0.9515]], "relaxed_in": "r²SCAN+rVV10", "starting_structure": "a calculated one from the Alexandria database"}, "ground_state": {"method": "r²SCAN+rVV10", "program": "our DFT code", "energy_above_hull_meV_per_atom": 16, "magnetic_order": "none"}, "notes_on_the_results": {"notes": ["Charges from +2 to −4 were calculated, in a supercell of 70 atoms whose images lie 10.9 Å apart. There, at one mean-value k-point, away from Γ, VASP relaxed 21 defect structures with PBEsol, and then, with r²SCAN+rVV10, the best at each charge that the defect held. A relaxation stops, often at its first step in the second functional, once it is predicted to gain under 4 meV more in the first or 8 meV in the second, and that gain is counted. One that runs out of steps may have up to 50 meV left. The size correction (after Kumagai and Oba) uses a static permittivity of 8.2 to 8.3 by axis. Of three sites it is on the one that is lowest at a charge of −4, by 0.07 and 1.07 eV in PBEsol. Its other charges were started only there, and on another site its levels may differ. Of the five sites that S has, only three were calculated.", "VASP then ran HSE06 on three of the defect's structures and on the perfect cell, with the atoms held. Those are the states that were stable in r²SCAN or might become so, and the hybrid hasn't tested any other charge. The valence-band top is the perfect cell's highest level, moved by r²SCAN's step from its k-point to the true top, and the gap of 2.4 eV is HSE06's by our DFT code.", "As the Fermi level rises through the gap, the defect's charge seems to go from +2 to 0. (+2/0) isn't settled: at a charge of +1, the search for a trapped electron found only one that has at most a quarter of its orbital on any one atom, and whose depth this method can't give. Such a carrier can still be a small polaron that one atom shares with its neighbours. By r²SCAN or r²SCAN+rVV10, with the self-interaction taken out, most that we examined had over two thirds of their orbital on seven atoms. Whatever that state's energy, the charges +2 and 0 cross 1.81 eV above the valence-band top and 0.57 eV below the conduction-band bottom. The charge of 0 may not be stable at all, since the state at a charge of +1 may lie lower. No negative state was found to be stable in the gap (though the crossing (0/−1) lies only 0.31 eV inside the conduction band).", "Counting from the valence-band top, the study from r²SCAN+rVV10's energies, in the same gap, has (+2/0) unsettled at 1.61 eV. Not all of that study's levels are settled.", "At a charge of 0, it has 4 Cd at 2.75 to 2.82 Å, where S had 4 Cd at 2.53 Å, and lies 0.5 Å off the site, and 4 Cd atoms have moved 0.6 to 0.7 Å off their sites. At a charge of +2, it has 4 Cd at 3.00 to 3.07 Å, where S had 4 Cd at 2.53 Å."]}, "run_times": {"this_property": ["Our DFT code, r²SCAN single point, 2 runs (10 atoms): 7 s (49 k-points) and 14 s (196 k-points) on 4 vCPUs (AMD EPYC).", "Our DFT code, r²SCAN single point with band energies, 3 runs (10 atoms): from 8 s (49 k-points, bands at 3 k-points) to 14 s (49 k-points, bands at 28 k-points) on 4 vCPUs (AMD EPYC), summing to 35 s.", "Our DFT code, HSE06 single point (10 atoms, 49 k-points): 30 s on 16 vCPUs (AMD EPYC).", "Our DFT code, r²SCAN DFPT Γ-point phonons, permittivity and Born charges with their ground state (10 atoms, 100 k-points, further k-points of its own for the field's response): 67 s on 16 vCPUs (AMD EPYC).", "pydefect, finite-size charge corrections, 32 runs: 2 to 8 s each on 4 vCPUs, summing to 90 s.", "Its runs, timed or not, include those on the perfect crystal, and the semilocal search for the defect's structures."]}}